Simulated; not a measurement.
{"fragment": "Sc(cyclo[C(CH2)CHCHCHCH])(MeCp)", "formula": "ScC12H13", "abbreviations": {"MeCp": "methylcyclopentadienyl, C6H7"}, "face": "Al₃Sc(111)", "about": "Part of a network of reactions for the thermal atomic layer deposition of Al3Sc on itself. The slab was cut from the crystal at rev-vdW-DF2's lattice (a = 4.094 Å), and is 7.3 Å thick, with its lowest 50% of atoms held and Al and Sc outermost. In rev-vdW-DF2 it had the lowest surface energy of 9 endings of 5 low-index faces that aren't polar, each in its smallest cell, at chemical potentials midway between those of the film's equilibria with its two neighbouring solids. In rev-vdW-DF2's tests of this slab with Cl, CO and an adatom, a finer k-mesh than the energies' moved an energy of adsorption by up to 0.03 eV (2.3%), a wider cell (where the site was the same) by 0.04 eV (2.8%), and more held layers by 0.11 eV (7.6%), where the percentages are of those energies' mean size.", "method": "Plane-wave PAW DFT. rev-vdW-DF2 made the structures and vibrations, from starts that learned potentials proposed, and r²SCAN+rVV10, optB88-vdW and RPBE are single points on those structures. optB88-vdW is close kin to rev-vdW-DF2, so their agreement shows little, and RPBE has no dispersion, so it binds large fragments too weakly. A star marks what is adsorbed. Each fragment is alone in its cell on a clean face, where a film that grows is crowded and rough. Energies are electronic, with no zero-point energy unless they say so. The slab is Al84Sc28, with its lowest 56 atoms held, in a cell of 2.03 nm² by 27.5 Å, with a dipole correction. Its k-mesh is 2×2 shifted for structures and 2×2 shifted for energies, which are extrapolated from a Gaussian smearing of 0.2 eV. Each energy had a search for lower electronic states. rev-vdW-DF2's also tested for a magnet, and the other methods have spin only where it found one. Free molecules and solids were relaxed in rev-vdW-DF2 too, in cells and meshes of their own, and each method has one cutoff for them and the slab. Atoms count as bonded within 1.22 times the sum of their covalent radii plus 0.1 Å, and hollows of different stacking aren't told apart. Wavenumbers are with the slab held still, so by the reduced mass the stretch of a bond to one of its atoms is too low, by up to about half where that atom is much the lighter.", "search": "The learned potential PET-MAD relaxed 112 starts, which were made by docking it at random sites. It then tried 96 changes to the lowest. Another learned potential relaxed 144 more starts. DFT relaxed 4 of the proposed structures.", "known_errors": ["Against 9 binding energies of H, O and small molecules on Ru, Rh and Ir, derived from measurements, the mean absolute error was 0.33 eV (29% of the mean size) in rev-vdW-DF2, 0.49 (43%) in r²SCAN+rVV10, 0.33 (29%) in optB88-vdW and 0.29 (25%) in RPBE. In rev-vdW-DF2, all of them were too strong. RPBE's error is mostly that of NH₃ and two alkanes, which it binds too weakly or not at all. In rev-vdW-DF2, 7 differences between them of over 0.2 eV (0.61 on average) were 25% off, and 100% had the right sign. So rev-vdW-DF2 missed our pass mark (0.2 eV and 25%, with differences under 50% off and 85% right in sign). Trends between faces are barely tested. No measured case had a halogen, a precursor or a large ligand, or was on Mo or a compound.", "In all 26 whole reactions that were checked against tabulated enthalpies (of metal halides, carbonyls and RuO₄), all four methods put the way from the gaseous precursor to the film too far uphill, by a mean 1.6 to 1.9 eV a molecule (47% to 57% of the mean size). Their spread doesn't show this error, and how it's shared among the steps is unknown.", "A random 75 early fragments were searched again, about three times as hard and from another seed. In rev-vdW-DF2 that found a state over 0.1 eV lower (3% of a mean formation energy) in 6 of them, by at most 0.8 eV. The larger ones among them had had about 50 to 65 starts on PET-MAD, where later ones have 112."], "first_starts_that_became_something_else_on_PET-MAD": {"ScH(cyclo[C(CH2)CHCHCHCH])(cyclo[C(CH3)CHCCHCH])*": 1, "Sc([CH]1[CH][CH]2[CH][C]1[CH2]2)(MeCp)*": 1}, "formation_energy_eV": {"reaction": "Sc(solid) + 12 CH4(g) → Sc(cyclo[C(CH2)CHCHCHCH])(MeCp)* + 17.5 H2(g)", "rev-vdW-DF2": 9.43, "r²SCAN+rVV10": 10.85, "optB88-vdW": 9.29, "RPBE": 12.73, "range": "3.44 eV, 33% of their mean size (1.56 eV without RPBE)", "signs": "agree"}, "in_rev-vdW-DF2": {"bonded": "Sc to 2 Al and 1 Sc; C to 1 Al and 1 Sc; H to 1 Sc (×2); C to 1 Sc", "bonds_to_the_slab_Å": {"Sc1–Al(s)": [3.16, 3.26], "Sc1–Sc(s)": [3.5], "C2–Al(s)": [2.15], "C2–Sc(s)": [2.56], "H4–Sc(s)": [2.16], "C19–Sc(s)": [2.74], "H20–Sc(s)": [2.23]}, "own_bonds_Å": {"Sc1–C5": 2.57, "C2–C5": 1.49, "Sc1–C6": 2.5, "C5–C6": 1.42, "Sc1–C8": 2.44, "C6–C8": 1.42, "Sc1–C10": 2.43, "C8–C10": 1.42, "Sc1–C12": 2.49, "C5–C12": 1.43, "C10–C12": 1.42, "Sc1–C18": 2.5, "C14–C18": 1.5, "Sc1–C19": 2.44, "C18–C19": 1.44, "Sc1–C21": 2.48, "C19–C21": 1.43, "Sc1–C23": 2.48, "C21–C23": 1.41, "Sc1–C25": 2.5, "C18–C25": 1.41, "C23–C25": 1.43}, "bader_charge_e": -0.43, "bader_charges_e": {"Sc1": 1.56, "C2": -0.65, "C5": -0.11, "C6": -0.17, "C8": -0.14, "C10": -0.15, "C12": -0.18, "C14": 0.03, "C18": -0.11, "C19": -0.3, "C21": -0.15, "C23": -0.15, "C25": -0.12}, "work_function_eV": {"clean": 4.43, "with_it": 3.85}, "d_band_centre_of_the_bonded_atoms_when_clean_eV": 1.96, "largest_move_of_a_slab_atom_Å": 0.27, "wavenumbers_cm-1": "44 48 54 74 87 97 108 138 152 158 197 249 254 273 318 333 355 359 378 426 587 589 596 605 624 637 671 751 759 776 811 817 829 838 864 871 878 925 941 967 995 1019 1028 1034 1042 1045 1058 1070 1145 1192 1224 1226 1234 1330 1337 1365 1373 1381 1382 1393 1410 1420 1436 1462 1479 2694 2808 2890 2902 2961 3012 3100 3104 3113 3125 3134 3138 3149", "poses_and_their_eV_above_it_on_the_structures_mesh": [["Sc to 2 Al and 1 Sc; C to 1 Al and 1 Sc; H to 1 Sc (×2); C to 1 Sc", 0.0], ["Sc to 2 Al and 1 Sc; C to 1 Al and 1 Sc; H to 1 Sc (×2); C to 1 Sc", 0.03], ["Sc to 2 Al and 1 Sc; C to 1 Al and 1 Sc; H to 1 Sc (×2); C to 1 Sc", 0.06]], "structure_Å": "Sc1 0.00 0.00 2.83; C2 3.17 -1.63 1.77; H3 4.17 -1.25 2.07; H4 3.35 -2.74 1.80; C5 2.21 -1.31 2.85; C6 2.30 -0.22 3.77; H7 3.03 0.59 3.70; C8 1.36 -0.43 4.81; H9 1.22 0.21 5.67; C10 0.65 -1.62 4.52; H11 -0.13 -2.07 5.13; C12 1.16 -2.15 3.31; H13 0.85 -3.09 2.84; C14 -3.17 -1.25 3.67; H15 -3.18 -1.72 4.66; H16 -4.21 -1.03 3.38; H17 -2.80 -1.99 2.94; C18 -2.35 0.00 3.68; C19 -2.23 0.97 2.62; H20 -2.98 1.06 1.81; C21 -1.40 2.04 3.09; H22 -1.18 2.96 2.55; C23 -0.94 1.70 4.37; H24 -0.27 2.29 4.99; C25 -1.54 0.46 4.74; H26 -1.41 -0.05 5.69; Sc(s) -1.88 0.57 -0.07; Al(s) 0.22 -1.36 -0.01; Al(s) 0.90 1.48 0.07; Sc(s) 2.56 -3.18 -0.16; Al(s) 3.06 -0.38 0.03"}, "run_times": ["a search for a fragment's poses with the learned potential PET-MAD (138 atoms): 1,580 s on 16 vCPUs (AMD EPYC).", "relaxations with a learned potential, and not DFT (138 atoms): 34 s on one shared H100.", "rev-vdW-DF2 relaxation of a slab, 5 runs (112 to 138 atoms): 53 to 787 s each on 16 vCPUs (AMD EPYC).", "rev-vdW-DF2 single point on a slab, with a search for lower electronic states, 3 runs (112 to 138 atoms): 47 to 463 s each on 16 vCPUs (AMD EPYC).", "r²SCAN+rVV10 single point on a slab, with a search for lower electronic states, 2 runs (112 to 138 atoms): 153 to 308 s each on 16 vCPUs (AMD EPYC, Intel Xeon).", "optB88-vdW single point on a slab, with a search for lower electronic states, 2 runs (112 to 138 atoms): 37 to 94 s each on 16 vCPUs (AMD EPYC).", "RPBE single point on a slab, with a search for lower electronic states, 2 runs (112 to 138 atoms): 37 to 57 s each on 16 vCPUs (AMD EPYC).", "rev-vdW-DF2 force constants of an adsorbate by finite differences in the DFT code, 5 runs (138 atoms): 982 to 1,445 s each on 16 vCPUs (AMD EPYC)."]}